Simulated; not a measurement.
{"formula": "FrKTe4", "space_group": "P4/mmm", "property": "optical response and colour of a metal", "method": {"name": "r²SCAN+rVV10", "program": "dft", "known_error": "In our tests on 21 metals, its reflectance near 633 nm missed the measured one by 4 percentage points in the median, but by 19 to 28 in copper, TiN and AuAl₂, and in an earlier test by 38 in VN."}, "notes": ["The spectrum is that of independent particles, without local fields or spin–orbit coupling. The free electrons' damping isn't calculated, but taken as 0.1 eV. The transitions between bands are smeared by 0.1 eV, and their lifetimes, which would smooth peaks and dips, are left out.", "The lowest plasmon is taken as the first energy at which ε₁ rises through zero with an ε₂ under 2, or under 5 if that zero is sharp. The strongest peak of energy loss can lie far higher.", "The remaining notes are on the crystal's structure and ground state.", "Nearly all the compounds of Fr from which the hull is built are copies of like elements' compounds, so a missing competing phase is likelier than usual."], "values": {"unscreened_plasma_energy_of_free_electrons_eV": 6.6, "least_unscreened_plasma_energy_over_polarisations_eV": 0.24, "polarisation_of_plasmon_and_onset": "across c", "lowest_plasmon_eV": 4.18, "interband_onset_eV": null, "width_of_clear_window_above_plasmon_eV": 0.38, "reflectance_percent": {"450 nm": 68, "550 nm": 69, "633 nm": 69, "650 nm": 69}, "permittivity_at_633_nm": {"ε1": -8.6, "ε2": 0.82}, "interband_ε2": {"0.5 eV": 20, "0.75 eV": 3.9, "1 eV": 1.5, "1.25 eV": 0.76, "1.5 eV": 0.46, "2 eV": 0.23, "3 eV": 0.16, "5 eV": 2.5}, "plasmonic_quality_−ε1/ε2_at_633_nm": 10, "colour_CIELAB": {"L*": 86, "a*": 0, "b*": 0, "C*": 0}, "sunlight_absorbed_by_an_opaque_piece_percent": 32, "daylight_through_a_10_nm_film_percent": 66, "width_of_hyperbolic_range_eV": 3.74, "absorption_of_a_small_sphere_in_water_um2_per_um3": {"400 to 700 nm": 31, "700 to 1350 nm": 0.4}, "mean_interband_ε2_from_800_to_2500_nm": 3.4}, "structure": {"cell": {"a": 4.489, "c": 12.013}, "sites": [["Fr", "1a", 0, 0, 0], ["K", "1d", 0.5, 0.5, 0.5], ["Te", "4i", 0, 0.5, 0.2683]], "relaxed_in": "r²SCAN+rVV10", "starting_structure": "a guess, made by putting other elements into another crystal's structure, with its cell estimated from like compounds, by learned potentials and a fit to DFT's volumes"}, "ground_state": {"method": "r²SCAN+rVV10", "program": "dft", "energy_above_hull_meV_per_atom": 65, "magnetic_order": "none"}, "notes_on_the_results": {"notes": ["A reflectance is a flat surface's at normal incidence, and the colour is that of its mirror reflection in daylight. They and ε are means over polarisations. The film is free-standing, and the sunlight is AM1.5G. The sphere is far smaller than the wavelength, and a value for a range is a mean over photon energy.", "The crystal is so anisotropic that the film is calculated from the whole tensor of ε, and not from its mean. The film's value is the daylight that passes through flat grains which are much wider than the wavelength, averaged over all their orientations, for unpolarised light that falls face on. A single crystal 10 nm thick would pass 34 to 79%, depending on its orientation. A film whose grains are far smaller than its thickness would pass 61%, by Bruggeman's effective medium. We haven't tested either model of the grains against a measured film, and grains of a size between them can give a value outside both.", "The free electrons' plasma energy is 6.60 eV (8.1 across c and 0.2 along c). The plasmon is given for light polarised across c, where the crystal conducts best. With the transitions between bands, the lowest plasmon lies at 4.18 eV, where that polarisation's ε₁ rises through zero and ε₂, with the free electrons' part, is 0.49. By axis, the lowest plasmons are: 4.18 eV across c and none under 8 eV along c.", "Up to 8 eV, the mean ε₂ of the transitions between bands has local peaks of 25 at 0.4 eV and 5.4 at 6.0 eV. For light polarised across c, the ε₂ of the transitions between bands is already over 1 at 0.3 eV, the lowest energy that is looked at, so no onset is given. But it falls under 1 higher up. Counting only energies below 5 eV, it stays there longest from 1.32 eV, and that stretch ends at 4.56 eV. It stays under 1 from the plasmon up to 4.56 eV, which is a clear window of 0.38 eV.", "At 633 nm, by axis, ε is −15 + 1.2i across c and 4.8 + 0.05i along c. Depending on the polarisation, it reflects 96% across c and 14% along c, a contrast of 82 points.", "Between 0.5 and 5 eV, a small sphere of it in water absorbs with its most prominent peak at 3.14 eV, where its cross-section for each volume is 607 μm² per μm³ and ε is −3.5 + 0.37i for the polarisation that absorbs most. The sphere's plasmon needs ε₁ near −3.5 and a small ε₂.", "From 0.3 eV, the lowest energy that is looked at, to 4.04 eV the crystal is hyperbolic: ε₁ is negative for one polarisation and positive for another, and in both larger in size than ε₂. The loss matters least at 2.28 eV, where ε is −10 + 0.78i across c and 4.9 + 0.08i along c. Its upper end is set by the negative ε₁, and just beyond it ε is −0.50 + 0.52i across c."]}, "run_times": {"this_property": ["r²SCAN+rVV10 single point with independent-particle optics (6 atoms, 256 k-points, 64 empty bands, k·p interpolation between the k-points): 10 min on 4 vCPUs (AMD EPYC)."]}}